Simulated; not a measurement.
{"formula": "Cs2NaBiBr6", "space_group": "P2_1/c", "property": "spin–orbit splittings at the band edges", "method": {"name": "r²SCAN with spin–orbit coupling", "program": "dft", "known_error": "In our tests on 11 semiconductors with no atom heavier than tellurium, r²SCAN's split-off energies were typically 5% under the measured ones (in Carrier and Wei, arXiv:cond-mat/0403409), while its gaps are usually too narrow, and its spin splittings have had only one test against measurement (Sakano et al., arXiv:1205.3005)."}, "notes": ["The bands, and so the gap, were made self-consistent with spin–orbit coupling, with no atom moved.", "The crystal has an inversion, which with time reversal keeps every level twofold, so no band's spins are split.", "The remaining notes are on the crystal's structure and ground state.", "Without spin–orbit coupling, the gap in r²SCAN+rVV10 of a compound of Pb, Bi or Po can be far wider than the real one, as it is in PbTe and Bi₂Te₃.", "With spin–orbit coupling a gap in r²SCAN+rVV10 is usually too narrow, so it needn't be nearer the real one than the gap without."], "structure": {"cell": {"a": 7.967, "b": 7.98, "c": 13.89, "beta": 124.82}, "sites": [["Cs", "4e", 0.2422, 0.0325, 0.7496], ["Na", "2a", 0, 0, 0], ["Bi", "2d", 0.5, 0, 0.5], ["Br", "4e", 0.1927, 0.2136, 0.4768], ["Br", "4e", 0.2678, 0.7148, 0.4805], ["Br", "4e", 0.2935, -0.004, 0.2517]], "relaxed_in": "r²SCAN+rVV10", "starting_structure": "a calculated one from the Alexandria database"}, "values": {"r²SCAN_gap_without_the_coupling_eV": 3.57, "r²SCAN_gap_with_the_coupling_eV": 2.73, "valence_top_at": "Γ", "conduction_bottom_at": "Γ", "valence_spin_splitting_meV": 0, "valence_spin_splitting_coefficient_α_eV_Å": 0, "conduction_spin_splitting_meV": 0, "conduction_spin_splitting_coefficient_α_eV_Å": 0}, "ground_state": {"method": "r²SCAN+rVV10", "program": "dft", "energy_above_hull_meV_per_atom": 5, "magnetic_order": "none"}, "notes_on_the_results": {"notes": ["Without the coupling, neither edge is a threefold level that lies clear of the other bands, so no split-off energy is given."]}, "run_times": {"this_property": ["r²SCAN single point (20 atoms, 18 k-points): 18 s on 4 vCPUs (Intel Xeon).", "r²SCAN single point (20 atoms, 60 k-points): 13 s on 16 vCPUs (Intel Xeon).", "r²SCAN single point with band energies, 2 runs (20 atoms, 18 k-points): 20 s (bands at 47 k-points) and 22 s (bands at 36 k-points) on 16 vCPUs (Intel Xeon).", "r²SCAN+SOC single point with band energies (20 atoms, 18 k-points, with a search for the band edges over many further k-points): 32 s on 16 vCPUs (AMD EPYC).", "Together these used 24 vCPU-minutes."]}}